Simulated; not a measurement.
{"formula": "Pd5AgS", "space_group": "P4/mmm", "property": "relaxed structure and formation energy", "method": {"name": "r²SCAN", "program": "dft", "known_error": "On alloys and other crystals with few anions or none in our tests, it missed measured formation enthalpies by 0.05 eV per atom and volumes by 1.5% on average. Its competing phases and elements may have used any of our builds. Put on one zero, their energies agreed within 0.13 meV per atom in nine of ten, but about one magnetic run in fifty ended in another state."}, "notes": ["A learned potential took the relaxation's first steps, and DFT finished it. No distortion of lower symmetry was looked for, except any that an order of spins or orbitals brings, so the crystal may be unstable against one.", "The hull is built from a list of measured and predicted phases of these elements, in the same method. Most of those were relaxed by a learned potential and then loosely by DFT, which in a few left the potential's cell as it was.", "In our tests the cohesive energies of 22 transition metals missed by 0.4 eV per atom on average, and a compound carries its elements' errors in proportion.", "The states at the Fermi level are averaged over about 0.1 eV.", "A label such as Pd1 counts that element's sites, in the structure's order.", "The formation energy is relative to fcc Pd (ferromagnetic in r²SCAN, unlike the real metal; the moments lower that metal by about 10 meV per Pd atom), fcc Ag and orthorhombic S₈.", "Our list of phases has no other structure of this formula, so none was compared."], "values": {"formation_energy_eV_per_atom": -0.149, "energy_above_hull_meV_per_atom": 35, "cohesive_energy_eV_per_atom": 3.91, "band_gap_eV": 0.0, "states_at_fermi_level_per_eV_per_atom": 0.44, "unenhanced_sommerfeld_coefficient_mJ_per_K2_per_mol_of_atoms": 1.03, "density_g_per_cm3": 10.3, "volume_Å3_per_atom": 15.48, "magnetic_order": "none", "dimensions_of_bonding": 3, "is_polar": false, "nearest_neighbours_Å": {"Pd–S": 2.44, "Pd–Ag": 2.79}, "neighbours": {"Pd1": "4 Ag at 2.79 Å and 8 Pd at 2.84 Å [cuboctahedron]", "Pd2": "2 S at 2.44 Å (108° apart), 7 Pd (4 at 2.79, 2 at 2.84 and 1 at 2.86 Å) and 2 Ag at 2.84 Å", "Ag": "12 Pd (4 at 2.79 and 8 at 2.84 Å) [cuboctahedron]", "S": "8 Pd at 2.44 Å [SPd₈ cube]"}, "shortest_distances_of_other_pairs_Å": {"Ag–Ag": 3.95}, "lowest_mixture_of_other_formulas": [{"formula": "Pd6Ag2S", "space_group": "Fm-3m", "share_of_atoms": 0.643, "formation_energy_eV_per_atom": -0.165, "structure_is_from": "Alexandria"}, {"formula": "Pd4S", "space_group": "P-42_1c", "share_of_atoms": 0.357, "formation_energy_eV_per_atom": -0.218, "structure_is_from": "the Materials Project"}], "energy_above_that_mixture_meV_per_atom": 35}, "structure": {"cell": {"a": 3.948, "c": 6.955}, "sites": [["Pd", "1a", 0, 0, 0], ["Pd", "4i", 0, 0.5, 0.2942], ["Ag", "1c", 0.5, 0.5, 0], ["S", "1b", 0, 0, 0.5]], "relaxed_in": "r²SCAN", "before_relaxation": {"source": "a calculated one from the Alexandria database", "space_group": "P4/mmm", "cell": {"a": 3.983, "c": 7.012}, "sites": [["Pd", "1a", 0, 0, 0], ["Pd", "4i", 0, 0.5, 0.2947], ["Ag", "1c", 0.5, 0.5, 0], ["S", "1b", 0, 0, 0.5]]}}, "notes_on_the_results": {"notes": ["No lower state came from starting with parallel spins."]}, "run_times": {"relaxation_and_ground_state": ["The learned potential PET-MAD, first guess at the structure, which DFT may not use (7 atoms): 13 s on 4 vCPUs (AMD EPYC).", "r²SCAN single point, 5 runs (7 atoms): from 9 s (294 k-points, light settings) to 18 s (810 k-points) on 4 vCPUs (AMD EPYC), summing to 62 s.", "r²SCAN relaxation (7 atoms, 384 k-points, 6 steps): 17 s on 4 vCPUs (AMD EPYC).", "r²SCAN single point with band energies (7 atoms, 392 k-points, bands at 205 k-points): 21 s on 4 vCPUs (AMD EPYC).", "Together these used 7.5 vCPU-minutes."]}}